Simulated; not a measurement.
{"formula": "PdRuBr6", "space_group": "C2/m", "property": "electric field gradients and quadrupole couplings", "method": {"name": "r²SCAN+rVV10", "program": "dft", "known_error": "In our tests on 74 crystals, none a known magnet or with a U, 83 quadrupole couplings lay typically 10% from the measured ones, but small ones can be far off, and in four salts with nearly degenerate d orbitals Fe's Mössbauer splittings were mostly 1.6 to 3 times too large."}, "notes": ["The gradients are for atoms at rest. Vzz is the tensor's principal value of largest size. A coupling is the size of eQVzz/h, for the isotope's tabulated quadrupole moment Q (Stone, IAEA, INDC(NDS)-0833, 2021). A site's number counts its element's sites in the structure's order.", "The gradients are those of the magnetic state, whose order, uneven filling of the orbitals or slight distortion can give a site a gradient or an asymmetry that the structure's symmetry forbids. Where it makes a site's atoms differ, the largest is given. An NQR line leaves out the hyperfine field of that order, which would split it.", "The remaining notes are on the crystal's structure and ground state.", "Without a U, the gap in r²SCAN+rVV10 of a compound with moments on an open d shell can be several times too narrow.", "r²SCAN+rVV10 can choose the wrong magnetic order, or give one to a crystal that really has none."], "caution": "The crystal's structure or ground state is in some doubt; see the notes after the results.", "structure": {"cell": {"a": 6.646, "b": 10.744, "c": 6.682, "beta": 114.15}, "sites": [["Pd", "2a", 0, 0, 0], ["Ru", "2d", 0, 0.5, 0.5], ["Br", "4i", 0.2851, 0, 0.7179], ["Br", "8j", 0.2408, 0.1588, 0.2447]], "relaxed_in": "r²SCAN+rVV10", "starting_structure": "a calculated one from the Alexandria database"}, "values": {"sites": {"Pd": {"Vzz_1e21_V_per_m2": null}, "Ru": {"Vzz_1e21_V_per_m2": 7.43, "asymmetry": 0.3, "isotope": "101Ru", "quadrupole_coupling_size_MHz": 82.6, "highest_NQR_line_MHz": 24.4}, "Br1": {"Vzz_1e21_V_per_m2": 31.9, "asymmetry": 0.08, "Vzz_axis": "towards a neighbouring Ru", "isotope": "79Br", "quadrupole_coupling_size_MHz": 238, "highest_NQR_line_MHz": 119}, "Br2": {"Vzz_1e21_V_per_m2": -40.3, "asymmetry": 0.18, "Vzz_axis": "at 90° to its shortest bond (to Pd)", "isotope": "79Br", "quadrupole_coupling_size_MHz": 300, "highest_NQR_line_MHz": 151}}}, "ground_state": {"method": "r²SCAN+rVV10", "program": "dft", "energy_above_hull_meV_per_atom": 16, "magnetic_order": "antiferromagnetic"}, "notes_on_the_results": {"notes": ["In 10²¹ V/m², Vzz comes out as −21.8 (asymmetry 0.07) at Pd. That isn't given as a value, since it's what is left of large parts that cancel, on which our codes have disagreed.", "By Löwdin's projections, Br1's p orbital along the axis of Vzz holds 1.58 electrons, and the two across it 1.84 each on average; Br2's p orbital along the axis of Vzz holds 1.95 electrons, and the two across it 1.62 each on average. These counts move charge from anions to cations, so they compare only between sites with like neighbours, and to about 0.03 electron. In our tests such counts followed large changes of a gradient, but not always those of about 10%.", "The remaining notes are on the crystal's structure and ground state.", "The ground state leaves out spin–orbit coupling, which is strong on Ru, and can change or remove the moments, and with them the order and any gap."]}, "run_times": {"this_property": ["r²SCAN+rVV10 single point with electric field gradients (16 atoms, 90 k-points, spin-polarised): 49 s on 16 vCPUs (Intel Xeon).", "r²SCAN+rVV10 single point (16 atoms, 90 k-points, spin-polarised): 29 s on 16 vCPUs (Intel Xeon).", "Together these used 21 vCPU-minutes."]}}